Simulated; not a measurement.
{"formula": "TaRh3Al2", "space_group": "P4/mmm", "property": "phonon-limited electrical resistivity", "method": {"name": "Harmonic phonons and their coupling to the electrons by linear response in r²SCAN, without spin–orbit coupling, and then the Boltzmann equation, whose result our own script scales to the converged plasma energy", "program": "dft", "known_error": "In our tests it gave 0.35 to 1.6 times the measured resistivities of 37 compounds, and typically 0.85 times."}, "notes": ["The mesh of phonons stands for a supercell 12 Å wide. The electrons' smearing of 0.4 eV, with which the phonons were calculated, can hide a weak charge-density wave. For the sums over the Fermi surface, the phonons and their coupling were interpolated onto a much denser mesh.", "The resistivity that is given without an axis is the inverse of the conductivity's mean over directions, the mean free path is a mean too, and the plasma energy a root mean square.", "Spin–orbit coupling is left out, which may matter with Ta.", "In our tests on 20 superconductors, λ in r²SCAN was typically 1.5 times the value inferred from experiment."], "caution": "Some of these results are doubtful; see the notes after them.", "values": {"resistivity_300K_microohm_cm": 8.4, "resistivity_by_axis_300K_microohm_cm": {"a": 8.8, "c": 7.7}, "resistivity_rise_300K_percent_per_K": 0.35, "resistivity_77K_microohm_cm": 1.6, "resistivity_of_8nm_wire_along_best_of_three_axes_300K_microohm_cm": 22, "current_weighted_mean_free_path_300K_nm": 21, "drude_lifetime_300K_fs": 20, "electronic_thermal_conductivity_by_wiedemann_franz_300K_W_per_m_K": 87, "plasma_energy_eV": 5.4, "plasma_energy_by_axis_eV": {"a": 5.5, "c": 5.3}, "root_mean_square_fermi_speed_1e6_m_per_s": 0.73, "states_of_both_spins_at_fermi_level_per_eV_per_atom": 0.3, "electron_phonon_coupling_lambda": 0.32, "transport_electron_phonon_coupling": 0.31, "phonon_energy_below_which_half_of_the_transport_coupling_lies_meV": 12, "phonon_energy_below_which_half_of_the_resistivity_at_77K_lies_meV": 11}, "structure": {"cell": {"a": 2.902, "c": 9.961}, "sites": [["Ta", "1a", 0, 0, 0], ["Rh", "1d", 0.5, 0.5, 0.5], ["Rh", "2h", 0.5, 0.5, 0.1914], ["Al", "2g", 0, 0, 0.3439]], "relaxed_in": "r²SCAN", "starting_structure": "a calculated one from the Open Quantum Materials Database"}, "ground_state": {"method": "r²SCAN", "program": "dft", "energy_above_hull_meV_per_atom": 0, "magnetic_order": "none"}, "notes_on_the_results": {"notes": ["In μΩ cm, the resistivity is 1207 times the transport coupling, λ_tr, over the square of the plasma energy in eV, times 0.97 for how fully 300 K excites the phonons, and times 0.68 for the rest: the current favours the states that scatter least, and the bands change within kT of the Fermi level. The rise with temperature and the value at 77 K are by Ziman's formula, which at 77 K lay 10 to 80% above the full Boltzmann equation in our tests.", "The wire is a square one along c, the best of three directions at right angles, whose walls scatter every electron diffusely. Wires in other directions may differ: in our two tests on cubic metals, they gave up to 7% more in NiAl, and about twice as much in ReO₃.", "The mean free path isn't scaled to the converged plasma energy, and its convergence with the mesh for the Fermi surface wasn't checked. With an eighth of the points on the mesh for the Fermi surface, the resistivity comes out within 1%, and the wire's differs by under 1%. The full mesh's density of states is within 3% of the converged one. The phonons' own mesh wasn't refined. At q = (0, 0, 0.5), q = (0.5, 0, 0.5) and q = (0.5, 0.5, 0.5) in the reciprocal axes of the cell that is given, where a distortion would double the primitive cell, the phonons are merely interpolated, so an instability there could be missed."]}, "run_times": {"this_property": ["r²SCAN single point, 2 runs (6 atoms): 6 s (128 k-points) and 13 s (1,014 k-points) on 4 vCPUs (Intel Xeon).", "r²SCAN relaxation (6 atoms, 486 k-points, 4 steps): 14 s on 4 vCPUs (Intel Xeon).", "r²SCAN DFPT electron–phonon coupling with its ground state, Boltzmann resistivity and Eliashberg equations (6 atoms, 432 k-points, 16-point q-mesh, 8,192-point fine k- and q-mesh): 33 min on 16 vCPUs (Intel Xeon).", "Together these used 8.7 vCPU-hours."]}}